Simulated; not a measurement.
{"material": "amorphous Hf₆₇Si₁₈Bi₁₅ oxide", "nominal_atomic_percent": {"Bi": 5.13, "Hf": 22.91, "O": 65.81, "Si": 6.15}, "how_its_cells_were_made": "The learned potential PET-MAD-S 1.6 cooled 6 melts of about 101 atoms (starting temperature 4200 to 4500 K) at 93 to 99 K/ps, with its pressure corrected to DFT's, to 45% of their starting temperature, and then to 300 K in a few ps. VASP, in r²SCAN+rVV10 without spin, then relaxed each glass's atoms and volume at 0 K. Springs kept the hot anions from pairing. So fast a quench leaves more disorder than a real glass has, and the composition may really crystallise or unmix.", "cell": "Number 5 of 6. One cell's values scatter about the glass's.", "atoms_in_the_cell": {"Bi": 6, "Hf": 23, "O": 67, "Si": 6}, "structure": {"method": "A learned potential's quench, last relaxed in r²SCAN+rVV10 by our DFT code.", "cubic_cell_side_angstrom": 11.088, "positions_angstrom": {"Bi": [[0.39, 7.9, 3.12], [2.04, 5.84, 0.49], [10.14, 10.92, 4.22], [2.52, 10.9, 4.67], [8.51, 2.15, 1.8], [0.97, 2.24, 0.8]], "Hf": [[7.75, 9.64, 2.14], [2.47, 2.41, 7.35], [7.82, 8.56, 5.25], [2.3, 9.12, 0.44], [7.99, 5.8, 7.5], [10.4, 3.48, 6.38], [8.38, 9.12, 8.37], [7.63, 6.5, 1.88], [7.8, 0.94, 6.77], [7.62, 0.61, 10.09], [3.27, 10.75, 8.9], [10.62, 10.41, 0.76], [11.04, 10.81, 8.79], [4.84, 8.75, 6.74], [9.77, 7.35, 10.78], [1.78, 4.77, 4.57], [7.3, 4.36, 10.18], [4.81, 0.36, 1.3], [4.62, 5.11, 7.05], [0.88, 4.88, 8.74], [4.56, 8.65, 3.25], [10.26, 4.88, 2.74], [10.88, 7.41, 6.53]], "O": [[3.27, 1.01, 6.13], [3.52, 5.18, 5.38], [2.06, 3.19, 3.18], [2.79, 9.09, 7.74], [3.68, 2.02, 1.48], [2.76, 4.47, 8.02], [3.78, 10.38, 10.89], [7.13, 9.86, 9.62], [8.44, 0.06, 0.86], [4.81, 3.11, 7.25], [10.35, 3.53, 1.35], [2.99, 8.13, 2.1], [9.45, 1.7, 6.0], [2.75, 7.61, 10.03], [6.27, 5.45, 8.43], [4.2, 4.47, 2.58], [10.69, 4.17, 4.49], [10.39, 1.04, 2.22], [3.83, 1.62, 8.95], [8.51, 5.74, 0.15], [1.57, 0.67, 8.04], [6.47, 4.83, 1.15], [10.55, 9.2, 7.6], [8.09, 8.18, 0.78], [9.87, 6.73, 2.08], [6.36, 1.07, 5.43], [6.3, 1.14, 2.67], [5.76, 9.59, 1.89], [9.94, 9.56, 2.48], [4.06, 7.02, 7.69], [6.64, 1.57, 8.37], [6.37, 5.48, 5.69], [4.39, 2.28, 4.02], [8.14, 2.59, 10.85], [0.36, 8.34, 0.66], [4.95, 10.33, 7.82], [0.11, 6.1, 10.18], [5.92, 0.93, 10.95], [8.22, 5.21, 3.51], [9.83, 9.44, 10.11], [5.51, 6.78, 2.36], [1.59, 3.97, 10.56], [8.88, 7.2, 8.88], [9.01, 0.34, 8.49], [0.4, 3.03, 8.1], [8.11, 10.45, 4.03], [3.95, 10.65, 3.15], [8.13, 10.12, 6.53], [1.42, 10.63, 1.45], [7.75, 7.96, 3.32], [1.45, 9.99, 9.83], [8.92, 7.05, 6.07], [1.39, 3.23, 5.84], [6.8, 3.25, 4.12], [8.44, 4.22, 6.02], [1.06, 5.57, 2.72], [10.37, 8.76, 4.92], [8.61, 4.32, 8.7], [5.56, 3.4, 9.87], [6.84, 8.08, 7.19], [0.91, 6.63, 5.06], [1.37, 6.86, 7.89], [10.58, 5.38, 7.21], [5.83, 8.66, 4.91], [3.43, 9.02, 5.1], [10.84, 0.93, 10.55], [4.14, 5.66, 0.25]], "Si": [[3.6, 2.97, 2.79], [5.25, 2.41, 8.68], [5.95, 1.85, 4.09], [7.4, 4.57, 4.81], [5.01, 5.42, 1.55], [2.68, 7.62, 8.41]]}}, "density": {"method": "The volume that VASP's r²SCAN+rVV10 gave after the learned potential's quench.", "known_error": "It was 4% from the measured density (root mean square) in 45 oxide glasses and dense films.", "g_per_cm3": 8.04}, "thermal_conductivity": {"method": "Calculated by the harmonic theory of Allen and Feldman, in r²SCAN+rVV10 without spin, by our plane-wave PAW DFT code. That relaxed the cell's atoms again at its volume, to 0.003 eV/Å, and found its force constants by perturbation theory, at 500 eV and Γ. They were interpolated to 4×4×4 wavevectors, with the long-ranged forces of the Born charges. A mode's diffusivity sums its couplings to the others by the heat flux, and we gave that sum's delta function a Gaussian's standard deviation of 1.1 meV, which is four spacings of the lower half of the modes. The modes have Bose–Einstein statistics, and the structure is frozen at every temperature. Anharmonicity, the long free paths of sound waves, any electrons' heat and a film's interfaces are left out.", "known_error": "It usually reads low, and it failed its check on films. For about 55 bulk oxide glasses at room temperature, it gave a median 0.8 of the measured value, and 0.65 to 1.1 for eight in ten. About a quarter of those were measured as diffusivities, which we multiplied by our own heat capacities. For 19 oxide and nitride films the median was 0.8 too, but that range was 0.5 to 1.6, and it predicted the changes between one laboratory's films no better than assuming none. In–Zn and In–Ga–Zn oxides read 0.45 to 0.75, and no oxide of Hf or Zr could be checked. Other temperatures are nearly unchecked, and the cold values can be much lower still, as Si₃N₄'s was at 100 K.", "at_300_k_w_per_m_k": 0.682, "along_x_y_and_z_at_300_k_w_per_m_k": [0.652, 0.712, 0.681], "by_temperature_w_per_m_k": {"100 K": 0.343, "150 K": 0.469, "200 K": 0.564, "250 K": 0.633, "300 K": 0.682, "400 K": 0.743, "500 K": 0.777, "600 K": 0.798}}, "dielectric_response": {"method": "Perturbation theory in r²SCAN+rVV10 by our DFT code, on a shifted 2×2×2 mesh, with the ions' part from the harmonic modes at Γ. One soft mode can dominate that part in a cell.", "known_error": "These weren't themselves checked against measurements. In 356 oxide cells both constants were a median 2% above those of a method in VASP, whose static constant erred by about 25% against measured oxides. That one was 1.6 to 1.8 times too high for five of nine films with much La or Zr, and only 0.4 to 0.6 of the four highest measured constants, those of Nb₂O₅, SrTa₂O₆, LaLuO₃ and a bismuth borate.", "electronic_dielectric_constant": 4.15, "static_dielectric_constant": 17.3, "mean_born_charges_e": {"Bi": 3.88, "Hf": 4.93, "O": -2.36, "Si": 3.55}}, "run_times": ["r²SCAN+rVV10 relaxation, perturbation theory with a field and Allen–Feldman sums in our DFT code (102 atoms): 884 s on 16 vCPUs (AMD EPYC)."]}